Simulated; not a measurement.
{"formula": "CsErCdTe3", "space_group": "Cmcm", "property": "point defect", "of": {"defect": "Li on Cd's site"}, "method": {"name": "r²SCAN+rVV10 supercell at one k-point, searched from several starting structures in PBEsol, corrected for its size, and set against HSE06's band edges", "program": "VASP 6.6.1, with our DFT code for the band edges and the permittivity, and pydefect 0.10.1 for the correction", "known_error": "Twenty-four acceptors' levels were 0.26 eV from measured ones on average, and mostly too deep; formation energies were 0.5 eV off for Schottky and Frenkel pairs, nearly all in halides, and a like calculation of neutral oxygen vacancies was 0.8 eV off."}, "notes": ["Charges from +1 to −1 were calculated, in a supercell of 48 atoms whose images lie 10.7 Å apart. There, at one mean-value k-point, away from Γ, VASP relaxed ten defect structures with PBEsol, and then, with r²SCAN+rVV10, the best at each charge that the defect held. A relaxation stops, often at its first step in the second functional, once it is predicted to gain under 4 meV more in the first or 8 meV in the second, and that gain is counted. One that runs out of steps may have up to 50 meV left. The size correction (after Kumagai and Oba) uses a static permittivity of 7.3 to 14.3 by axis.", "Only the nearest neighbours are listed, so longer bonds may be left out.", "The remaining notes are on the crystal's structure and ground state.", "Er is calculated as trivalent, with its 4f electrons held in the core, so their moment and levels are left out. Its PAW file is pslibrary's, regenerated with an added f projector that was set by agreement with VASP.", "The gap in r²SCAN+rVV10 is typically 20 to 30% too narrow, by our tests.", "With spin–orbit coupling a gap in r²SCAN+rVV10 is usually too narrow, so it needn't be nearer the real one than the gap without.", "The ground state's values with spin–orbit coupling are our DFT code's without it, plus the changes that VASP finds in r²SCAN, since our DFT code can't add it with our PAW files that hold 4f electrons in the core."], "caution": "The crystal's structure or ground state is in some doubt; see the notes after the results.", "values": {"host_band_gap_eV": 2.2, "stable_charges": [0, -1], "transition_levels": [{"charges": "0/-1", "above_valence_band_eV": 0.05, "below_conduction_band_eV": 2.15, "kind": "shallow acceptor"}], "formation_energy_with_fermi_level_at_valence_band_top_eV": {"+1": 1.17, "0": 0.69, "-1": 0.73}, "formation_energy_with_fermi_level_in_mid_gap_eV": -0.37, "growth_for_these_energies": {"favours_the_defect": "most", "chemical_potentials_from_elements_at_0_K_eV": {"Li": -1.8, "Cd": -1.11}, "in_equilibrium_with": ["solid CsErTe₂ (structure by analogy)", "solid CsErTe₄ (structure by analogy)", "solid LiErTe₂ (structure by analogy)", "solid CsLiCdTe₂ from Alexandria"]}}, "structure": {"cell": {"a": 4.465, "b": 16.732, "c": 11.707}, "sites": [["Cs", "4c", 0, 0.2511, 0.25], ["Er", "4a", 0, 0, 0], ["Cd", "4c", 0, 0.5416, 0.25], ["Te", "4c", 0, 0.9362, 0.25], ["Te", "8f", 0, 0.3762, 0.5435]], "relaxed_in": "r²SCAN+rVV10", "starting_structure": "a measured one from the Crystallography Open Database"}, "ground_state": {"method": "r²SCAN+rVV10", "program": "our DFT code", "energy_above_hull_meV_per_atom": 0, "magnetic_order_without_4f_moments": "none"}, "notes_on_the_results": {"notes": ["Aligned by the mean electrostatic potential, HSE06's valence-band top lies 0.21 eV below r²SCAN+rVV10's, and its conduction-band bottom 0.15 eV above r²SCAN+rVV10's, whose gap is 1.84 eV with the supercell's settings. These values leave out spin–orbit coupling, which narrows the ground state's gap by 0.26 eV. The 4f electrons of Er are held in the core, so any band edge, level or trapping that they would bring is left out. Unless it is said below, a deep level stays put while those edges move, so its depth changes by that edge's shift.", "The level (0/−1) is shallow: no deeper state of its hole was found by a search that began in PBEsol, and a hydrogen-like model with a calculated band mass of 0.43 free-electron masses binds it by roughly 0.046 eV. No positive state was found to be stable in the gap (though the crossing (+1/−1) lies only 0.22 eV inside the valence band).", "At a charge of −1, it has 4 Te at 2.73 to 2.77 Å, where Cd had 4 Te at 2.78 to 2.85 Å.", "At a charge of +1 it or the atoms near it can rearrange, but the best such structure that was found misses being stable by 0.48 eV where it comes nearest: it has 4 Te at 2.57 to 2.70 Å, where Cd had 4 Te at 2.78 to 2.85 Å, and lies 0.7 Å off the site, and 2 Te atoms have moved 0.8 to 0.9 Å towards the defect's site, and two Te have formed a bond of 2.91 Å.", "With the Fermi level less than 1.46 eV below the conduction-band bottom its energy is below zero, so it would form until it had pushed the Fermi level back.", "The remaining notes are on the crystal's structure and ground state.", "The ground state's band edges weren't searched for again with spin–orbit coupling, so its gap with that may be too wide."]}, "run_times": {"this_property": ["Our DFT code, r²SCAN single point, 2 runs (12 atoms): 7 s (24 k-points) and 13 s (120 k-points) on 4 vCPUs (AMD EPYC).", "Our DFT code, r²SCAN single point with band energies (12 atoms, 24 k-points, bands at 48 k-points): 9 s on 16 vCPUs (AMD EPYC).", "Our DFT code, r²SCAN single point with band energies, 2 runs (12 atoms): 7 s (24 k-points, bands at 8 k-points) and 11 s (81 k-points, bands at 4 k-points) on 4 vCPUs (AMD EPYC).", "Our DFT code, HSE06 single point with band energies (12 atoms, 24 k-points, bands at 1 k-point): 2.1 min on 16 vCPUs (Intel Xeon).", "Our DFT code, r²SCAN DFPT Γ-point phonons, permittivity and Born charges with their ground state (12 atoms, 48 k-points, 256-point k-mesh for the field's response in a reduced basis): 13 min on 16 vCPUs (Intel Xeon).", "pydefect, finite-size charge corrections, 10 runs: 2 to 3 s each on 4 vCPUs (AMD EPYC), summing to 27 s.", "Its runs, timed or not, include those on the perfect crystal, and any on an element, but not those behind its hull of competing phases."]}}